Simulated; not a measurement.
{"formula": "Ca2FeAsO6", "space_group": "P4mm", "property": "surface energy and band edges", "of": {"face": "(1 0 0)", "termination": "half a plane of CaFeO, with 2 O at 1.35 Å beneath it as cut"}, "method": {"name": "r²SCAN+U (U = 2.5 eV on Fe) on a slab", "program": "dft"}, "notes": ["The cut leaves half of one plane on each side, and a face that ends in a whole plane can have very different values.", "The cut breaks 21.4 Ca–O (2.38 to 2.70 Å) and 8.6 Fe–O (1.98 Å) bonds per nm², for the two new faces together.", "With a U, the d or f electrons at a face may have several states, and no other was sought.", "The slab is bare and stoichiometric. A learned potential (PET-OMat) chose its cut and starting positions, from which r²SCAN+U relaxed it, with its middle held.", "The remaining notes are on the crystal's structure and ground state.", "In our tests on oxides, the gap in r²SCAN with a U missed measured ones by 0.5 eV on average, and was about as often too wide as too narrow.", "r²SCAN+U can choose the wrong magnetic order, or give one to a crystal that really has none."], "caution": "Some of these results are doubtful; see the notes after them.", "values": {"surface_energy_J_per_m2": null, "ionisation_energy_eV": null, "electron_affinity_eV": null}, "structure": {"cell": {"a": 5.131, "c": 4.551}, "sites": [["Ca", "2c", 0.5, 0, 0], ["Fe", "1a", 0, 0, 0.4586], ["As", "1b", 0.5, 0.5, 0.4426], ["O", "1a", 0, 0, 0.862], ["O", "1b", 0.5, 0.5, 0.8179], ["O", "4d", 0.2627, 0.2627, 0.3371]], "relaxed_in": "r²SCAN+U (U = 2.5 eV on Fe)", "starting_structure": "a calculated one from the Alexandria database", "slab": {"atoms": 80, "thickness_A": 20.5, "surface_cell": {"a": 6.86, "b": 6.86, "gamma": 96.9}}}, "ground_state": {"method": "r²SCAN+U", "program": "dft", "energy_above_hull_meV_per_atom": 126, "magnetic_order": "antiferromagnetic"}, "notes_on_the_results": {"notes": ["More than 3.5 Å below the face, neighbouring atoms move 0.6 Å against each other as the slab relaxes, so it may no longer be a piece of this crystal. So its figures are unreliable, and none is given as a value."], "on_the_method": {"known_error": "None applies, since it gives no value."}}, "run_times": {"this_property": ["The learned potential PET-OMat, first guess at the structure, which DFT may not use (20 atoms): 12 s on 4 vCPUs (AMD EPYC).", "The learned potential PET-OMat, screening and relaxations of candidate slabs, 5 runs: from 1.8 min (at most 96 atoms, 1 face) to 16 min (at most 200 atoms, 7 faces) on 16 vCPUs, summing to 29 min.", "r²SCAN+U relaxation in a fixed cell, 4 runs (spin-polarised, cell with vacuum): from 85 s (60 atoms, 6 k-points, 7 steps) to 5.4 min (80 atoms, 9 k-points, 9 steps) on 16 vCPUs (Intel Xeon), summing to 14 min.", "r²SCAN+U single point, 10 runs (spin-polarised): from 31 s (60 atoms, 9 k-points, cell with vacuum) to 14 min (100 atoms, 64 k-points, cell with vacuum) on 16 vCPUs, summing to 31 min.", "r²SCAN+U single point, 4 runs (20 atoms, spin-polarised): from 26 s (54 k-points) to 58 s (63 k-points) on 4 vCPUs (Intel Xeon), summing to 2.5 min.", "r²SCAN+U single point with band energies, 2 runs (9 k-points, spin-polarised, cell with vacuum): 4.5 min (80 atoms, bands at 20 k-points) and 7.7 min (100 atoms, bands at 17 k-points) on 16 vCPUs (Intel Xeon).", "r²SCAN+U single point with band energies (20 atoms, 3×3×3 k-mesh, bands at 1 k-point, spin-polarised): 18 s on 4 vCPUs (Intel Xeon).", "HSE06 single point with band energies (20 atoms, 3×3×3 k-mesh, bands at 3 k-points, spin-polarised): 78 s on 16 vCPUs (Intel Xeon).", "Together these used 23 vCPU-hours.", "These runs were for 4 cuts of its faces together."]}}